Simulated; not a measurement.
{"formula": "Sr3Ga2Sb4", "space_group": "C2/c", "property": "orbital make-up of the electronic states", "method": {"name": "r²SCAN+rVV10, with Löwdin's projections of the states", "program": "our DFT code", "known_error": "In our tests on 61 crystals, our DFT code and VASP agreed within 0.05 eV on a centre and 1 point on a share nine times in ten, but another choice of orbitals often changes a share by 10 to 60% of itself, and typically moves a centre by 0.1 eV, or by 0.3 for an early metal's d and 0.7 for a metal's p."}, "notes": ["Our DFT code projects the states on free atoms' orbitals, made orthogonal by Löwdin's method, and our own script averages over energy, so counts and shares are approximate.", "A shell's centre is the mean energy of the middle 80% of its filled states, over all its element's atoms, and its marks are the means around their 10% and 90% points. Its count includes its share of the bonds, so a formally empty shell has one too.", "Energies are from the valence-band top, and states are counted down to −17 eV. A shell may have gaps between its marks, so its centre is a mean and needn't be a level. Weight in a distant band can pull a mark far out, and the centre too.", "The shares of the highest filled and the lowest empty state are means over any states that are degenerate with them. Those within 0.3 eV can differ, since a flatter band nearby can outweigh that state.", "The rest of the states lies in shells that aren't named, such as most elements' outer s, or in no orbital, as between the atoms. Most metals' empty p shells aren't projected on, so their neighbours' counts and shares take in part of that weight.", "The empty d shell of Sr is projected on for the shares, and not for the counts.", "The d shell of Sr is wide enough to take in part of the neighbours' states, so its weight in the filled states can be too high.", "These states are calculated without spin–orbit coupling, which would split Sb 5p."], "caution": "The crystal's structure or ground state is in some doubt; see the notes after the results.", "structure": {"cell": {"a": 14.378, "b": 11.261, "c": 7.182, "beta": 91.87}, "sites": [["Sr", "4e", 0, 0.103, 0.25], ["Sr", "8f", 0.1221, 0.3758, 0.9815], ["Ga", "8f", 0.204, 0.1182, 0.5832], ["Sb", "8f", 0.1161, 0.3259, 0.4834], ["Sb", "8f", 0.1536, 0.0887, 0.9312]], "relaxed_in": "r²SCAN+rVV10", "starting_structure": "a calculated one from the Alexandria database"}, "values": {"filled_shells": {"Ga 4s": {"electrons_per_atom": 1.1, "centre_eV": -7.26, "lower_mark_eV": -10.7, "upper_mark_eV": -4.6}, "Ga 4p": {"electrons_per_atom": 2.1, "centre_eV": null, "lower_mark_eV": null, "upper_mark_eV": -1.7}, "Sb 5s": {"electrons_per_atom": 1.6, "centre_eV": -9.26, "lower_mark_eV": -10.7, "upper_mark_eV": -5.5}, "Sb 5p": {"electrons_per_atom": 4.2, "centre_eV": -2.29, "lower_mark_eV": -4.9, "upper_mark_eV": -1.1}}, "shares_within_0.3_eV_of_the_valence_band_top_percent": {"Sb 5p": 87, "Sr 4d": 6, "Ga 4p": 3, "Sb 5s": 1, "Ga 4s": 1, "the rest": 3}, "shares_within_0.3_eV_of_the_conduction_band_bottom_percent": {"Sr 4d": 28, "Ga 4s": 26, "Sb 5p": 26, "Ga 4p": 7, "Sb 5s": 2, "the rest": 11}, "shares_of_the_highest_filled_state_percent": {"Sb 5p": 93, "Sr 4d": 2, "Ga 4p": 1, "Ga 4s": 1, "the rest": 2}, "shares_of_the_lowest_empty_state_percent": {"Sr 4d": 29, "Ga 4s": 24, "Sb 5p": 19, "Ga 4p": 7, "Sb 5s": 4, "the rest": 18}}, "ground_state": {"method": "r²SCAN+rVV10", "program": "our DFT code", "energy_above_hull_meV_per_atom": 37, "magnetic_order": "none"}, "notes_on_the_results": {"notes": ["Part of Ga 4p lies far down, among the s bands, which pull its lower mark down to −9.6 eV, and can pull its centre too, which comes out at −4.47 eV, so neither is given as a value.", "The remaining notes are on the crystal's structure and ground state.", "In r²SCAN+rVV10, a gap as narrow as this crystal's is often half the real one, or less."]}, "run_times": {"this_property": ["Our DFT code, r²SCAN+rVV10 single point with density of states, 2 runs (18 atoms, 4×4×4 k-mesh, 392-point k-mesh for the density of states): 70 to 98 s each on 16 vCPUs (AMD EPYC).", "Of these, the runs added for the analysis of the shells (methods run: r²SCAN+rVV10) used 19 vCPU-minutes.", "Of these, the runs added for the analysis of the band edges (methods run: r²SCAN+rVV10) used 26 vCPU-minutes.", "A calculation may also rest on runs that weren't added for it."]}}